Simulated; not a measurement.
{"formula": "Fe2GeO4", "space_group": "I4_1/a", "property": "the gap and the moments in HISS, a hybrid with two range separations", "method": {"name": "a middle-range hybrid, starting from the crystal as relaxed in r²SCAN+U (U = 2.5 eV on Fe)", "program": "dft", "run_in": "HISS", "in_general": "HISS has exact exchange only at middle range (Lucero et al., 2012). Spin–orbit coupling and zero-point motion are left out. Allowing for those, in our tests it usually beat HSE06 in main-group semiconductors above 1.5 eV (tetrahedral ones mostly within 0.3), copper and silver halides, and wide-gap ionic crystals, though there it stays too narrow. Narrower gaps were too wide, and transition-metal oxides' by up to 3 eV. The DFT code gives the levels and the moments, and our own scripts find the band edges among them.", "caveats": ["The authors of HISS fitted its three parameters partly to the band gaps of a small set of solids, and this crystal may have been among them."]}, "notes": ["The DFT code calculated the crystal as relaxed in r²SCAN+U, with no atom moved and in its magnetic order, in HISS, which has exact exchange only at middle range, on PBE: at most 36%, where two electrons are 0.8 Å apart, and none where they meet or are far apart."], "values": {"band_gap_by_HISS_in_eV": 3.57, "excess_of_the_least_direct_gap_over_the_band_gap_by_HISS_in_eV": 0}, "structure": {"origin_choice": 2, "cell": {"a": 5.953, "c": 8.469}, "sites": [["Fe", "8c", 0, 0, 0], ["Ge", "4b", 0, 0.25, 0.625], ["O", "16f", 0.0054, 0.0062, 0.7463]], "relaxed_in": "r²SCAN+U (U = 2.5 eV on Fe)", "starting_structure": "a measured one from the Crystallography Open Database"}, "notes_on_the_results": {"notes": ["Band gap (HISS): 3.57 eV, direct. That is in the zone of the magnetic cell, which is twice as large as the crystal's primitive cell and folds its bands. r²SCAN+U's own gap is 1.65 eV, and direct.", "Moments in HISS: Fe 3.50 (3.47 before) μB, with a net moment of 0.00 μB per formula unit."]}, "run_times": {"this_calculation": ["HISS single point with band energies (28 atoms, 30 k-points, bands at 5 k-points, spin-polarised): 26 min on 16 vCPUs (Intel Xeon)."]}}